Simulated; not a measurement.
{"formula": "LaHPo", "space_group": "P-6m2", "property": "point defect", "of": {"defect": "Ti on La's site"}, "method": {"name": "HSE06 supercell at one k-point, with the atoms held where r²SCAN left them after a search in PBEsol, and corrected for its size", "program": "VASP 6.6.1, with our DFT code for the band gap and the permittivities, and pydefect 0.10.1 for the correction", "known_error": "Twenty donors' levels were 0.13 eV from measured ones on average, but the eight deeper than 0.1 eV were 0.3 off and the worst 1.2."}, "notes": ["Charges from +1 to −3 were calculated, in a supercell of 48 atoms whose images lie 11.4 Å apart. There, at one mean-value k-point, away from Γ, VASP relaxed 21 defect structures with PBEsol, and then, with r²SCAN, the best at each charge that the defect held. A relaxation stops, often at its first step in the second functional, once it is predicted to gain under 4 meV more in the first or 8 meV in the second, and that gain is counted. One that runs out of steps may have up to 50 meV left. The size correction (after Kumagai and Oba) uses a static permittivity of 14.4 to 16.9 by axis.", "Where Ti has a partly filled d or f shell, its levels are less sure, since its structures and spins come from semilocal functionals, and a hybrid too can misplace such a shell. Much of the conduction-band bottom lies on La, whose 4f levels r²SCAN misplaces, so the defect's levels are less sure than usual.", "Each charge's spin was chosen at a k-point that splits degenerate levels, and in PBEsol unless another came close there, so a higher one may be the true one. Only the nearest neighbours are listed, so longer bonds may be left out.", "The remaining notes are on the crystal's structure and ground state.", "Nearly all the compounds of Po from which the hull is built are copies of like elements' compounds, so a missing competing phase is likelier than usual.", "Without spin–orbit coupling, the gap in r²SCAN of a compound of Pb, Bi or Po can be far wider than the real one, as it is in PbTe and Bi₂Te₃.", "With spin–orbit coupling a gap in r²SCAN is usually too narrow, so it needn't be nearer the real one than the gap without."], "structure": {"cell": {"a": 4.294, "c": 4.568}, "sites": [["La", "1a", 0, 0, 0], ["H", "1c", "1/3", "2/3", 0], ["Po", "1f", "2/3", "1/3", 0.5]], "relaxed_in": "r²SCAN", "starting_structure": "a guess, made by putting other elements into another crystal's structure, with its cell estimated from like compounds, by learned potentials and a fit to DFT's volumes"}, "values": {"host_band_gap_eV": 2.23, "stable_charges": [1, 0, -1], "transition_levels": [{"charges": "+1/0", "above_valence_band_eV": 1.07, "below_conduction_band_eV": 1.16}, {"charges": "0/-1", "above_valence_band_eV": 1.6, "below_conduction_band_eV": 0.63}]}, "ground_state": {"method": "r²SCAN", "program": "our DFT code", "energy_above_hull_meV_per_atom": 0, "magnetic_order": "none"}, "notes_on_the_results": {"notes": ["VASP then ran HSE06 on four of the defect's structures and on the perfect cell, with the atoms held. Those are the states that were stable in r²SCAN or might become so, with any other spin that lay lowest in PBEsol but that neither of the two could hold, and the hybrid hasn't tested any other charge. The valence-band top is the perfect cell's highest level, moved by r²SCAN's step from its k-point to the true top, and the gap of 2.2 eV is HSE06's by our DFT code. These values leave out spin–orbit coupling, which narrows the ground state's gap by 0.59 eV.", "As the Fermi level rises through the gap, the defect's charge goes from +1 to 0, then −1. (+1/0) lies 1.07 eV above the valence-band top and 1.16 eV below the conduction-band bottom. (0/−1) lies 1.60 eV above the valence-band top and 0.63 eV below the conduction-band bottom.", "Counting from the valence-band top, the study from r²SCAN's energies, in the same gap, has (+1/0) at 1.42 eV; (0/−1) at 1.75 eV.", "At a charge of +1, it has 3 H at 1.88 Å and 6 Po at 3.24 Å, where La had 3 H at 2.48 Å and 6 Po at 3.37 Å. At a charge of 0, with one unpaired electron and 91% of the atoms' spin on one Ti, it has 2 H at 1.92 Å and 6 Po at 2.97 to 3.47 Å, where La had 3 H at 2.48 Å and 6 Po at 3.37 Å (of which 1 H is now 3.31 Å away), and lies 0.5 Å off the site. At a charge of −1, with two unpaired electrons and 96% of the atoms' spin on one Ti, it has 2 H at 2.02 Å and 4 Po at 2.91 to 3.39 Å, where La had 3 H at 2.48 Å and 6 Po at 3.37 Å (of which 1 H is now 3.44 Å away and 2 Po are now 3.72 Å away), and lies 0.6 Å off the site."]}, "run_times": {"this_property": ["Our DFT code, r²SCAN single point (3 atoms, 135 k-points): 2 s on 4 vCPUs (Intel Xeon).", "Our DFT code, HSE06 single point with band energies (3 atoms, 135 k-points, bands at 4 k-points): 14 s on 16 vCPUs (AMD EPYC).", "Our DFT code, r²SCAN single point with band energies (3 atoms, 7×7×7 k-mesh, bands at 4 k-points): 3 s on 4 vCPUs (AMD EPYC).", "Our DFT code, r²SCAN DFPT Γ-point phonons, permittivity and Born charges with their ground state (3 atoms, 294 k-points, 384-point k-mesh for the field's response in a reduced basis, 1,440-point k-mesh for the sum of the electric susceptibility): 73 s on 4 vCPUs (AMD EPYC).", "pydefect, finite-size charge corrections, 25 runs: 1 to 3 s each on 4 vCPUs, summing to 59 s.", "Its runs, timed or not, include those on the perfect crystal, and the semilocal search for the defect's structures."]}}